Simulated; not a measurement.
{"title": "COF₂ breaking the Si–O back bond of (*O)₂SiF₂, on amorphous SiO₂ with 4.1 OH per nm² (after 1 HF), at site 1", "sort": "cleavage of a back bond", "process": "chemical etching, by neutral molecules or atoms in a vacuum, with no ions, light or solvent", "equation": "(*O)₂SiF₂ + COF₂(g) → (*O)SiF₃ + *OCOF", "notation": "A star marks an atom that is bound to the rest of the solid, a dot a dangling bond, and (g) one molecule or atom in the gas.", "surface": "amorphous SiO₂ with 4.1 OH per nm². On the reacting Si atom, F took the place of OH. The surface had already been through (*O)₃SiF + HF(g) → (*O)₂SiF₂ + *OH. Each earlier step gave the lowest such product that a search found, whatever its barrier. The values are those of this slab's site 1 alone, and a glass's other sites can differ widely, even with the same formula.", "molecules": ["COF₂, carbonyl fluoride"], "series": [{"series": "A molecule breaks one of a surface atom's bonds (the proton's relay: none; the surface: amorphous SiO₂ with 4.1 OH per nm²; the site: 1; the bond: to *O (a back bond); the atom's end groups: F₂; the atom's bonds to the solid: 2; the earlier steps: 1 × HF)", "what_changes": "the etchant", "here": "COF₂"}, {"series": "A molecule breaks one of a surface atom's bonds (the etchant: COF₂; the proton's relay: none; the atom's end groups: F₂; the atom's bonds to the solid: 2; the earlier steps: 1 × HF; the kind of bond: one to the solid)", "what_changes": "the surface and its site", "here": "amorphous SiO₂ with 4.1 OH per nm²; site 1; (*O)₂SiF₂; bond to *O (a back bond)"}, {"series": "A molecule breaks one of a surface atom's bonds (the etchant: COF₂; the proton's relay: none; the surface: amorphous SiO₂ with 4.1 OH per nm²; the site: 1; the atom's end groups at first: F; the kind of bond: one to the solid; the earlier steps' gas: HF)", "what_changes": "the number of earlier steps on that atom", "here": "1, (*O)₂SiF₂, bond to *O (a back bond)"}], "method": {"slab": "The slab was cut from a glass that the learned potential PET-MAD-S 1.6 quenched from the melt, and that r²SCAN+rVV10 relaxed to zero stress. Its lower part is held, and the cut bonds there are capped with H or OH. That potential chose which silanols to condense, and annealed the top, and r²SCAN+rVV10 then chose among several forms. For this record DFT relaxed all but the 34 held atoms of the slab's 102 (Si₂₉H₁₂O₅₉F₂), in a periodic cell of 12.05 by 12.04 Å at 91° (1.45 nm²) that is 27.5 Å high. The cell's sides and the held atoms' places were set beforehand, with our DFT code, another plane-wave PAW code.", "dft": "Plane-wave PAW DFT in VASP 6.6.1, with a cutoff of 500 eV, the Γ point alone, Gaussian smearing of 0.01 eV and a dipole correction. Each gas is one molecule in a box, at the same cutoff. The PAW datasets are VASP's C_GW_new, F_GW_new, H_GW, O_GW_new and Si, whose projectors are applied in real space on slabs. Structures were converged on r²SCAN+rVV10's own forces, to 0.03 eV/Å unless a doubt says otherwise, by our optimiser, in which a learned potential only chooses the next point. Each energy is then a single point from a fresh start, with its total moment held at a whole number. Where a closed shell on a slab had orbitals that polarise easily, or a narrow gap, a start with opposed moments was tried too, and a triplet if that won, if the gap was narrow or, in r²SCAN+rVV10, if one atom had filled and empty levels close together. A molecule with a small gap was tried at other total moments. Other methods began from r²SCAN+rVV10's moments, and on a slab kept an open shell's total. The lowest state is given, and that search can miss a lower one. The values in HSE06-D3(BJ), rev-vdW-DF2 and RPBE are such single points on r²SCAN+rVV10's structures, and not those methods' own minima or saddles. RPBE has no dispersion term, so can put a state that dispersion binds, as it does a large adsorbed molecule, far too high. Short launches in RPBE start each run, seed its spins, and print the charges of r²SCAN+rVV10's orbitals, which they then hold still. Their energies and forces, of which VASP can warn, aren't used. HSE06's exact exchange is on VASP's coarser grid (PRECFOCK = Fast), which by an estimate puts about 1% of such cases off by 0.02 to 0.05 eV, or over 10% of a small value.", "search": "Paths were searched with the potential PET-MAD (PET-MAD-S 1.6, learned from r²SCAN without spin), with D3(BJ) added. From 2 choices of reacting atoms it relaxed 192 poses with the bonds half made, tried to climb from 21 of them to saddles, and drove the bonds from 16 other starts, and found 17 paths, repeats included. 3 of the lowest paths were then tried in DFT. The record gives one that runs downhill from the gas if there is one, and otherwise the lowest, preferring those without side reactions. Each saddle has a negative curvature in DFT, and was followed down on both sides. A lower path, or another reaction altogether, may exist. Any barrier between the gas and the path's start wasn't searched for in DFT. Beside those counts, a second search from 32 new starts, with another learned potential, offered DFT no further path. The lowest product was also sought by a second search, from new starts.", "clusters": "A value “on a cluster” is the slab's in HSE06-D3(BJ), plus the named method's less HSE06-D3(BJ)'s on CH4F4O3Si2, which is cut from each structure around the reacting atoms, with H on its 4 cut bonds. A gas is its own cluster. Those runs are PySCF's, all-electron and scalar-relativistic (X2C), with density fitting and no counterpoise correction. The functionals are in x2c-TZVPPall with added diffuse functions, and the VV10 and rVV10 terms are evaluated on densities that were converged without them. CCSD(T) is on restricted Hartree–Fock orbitals in x2c-TZVPPall, with a frozen core, and without the empty natural orbitals that MP2 and HSE06 hardly fill. MP2 adds those orbitals and the step to x2c-QZVPPall with diffuse functions, without extrapolating. Whatever the cluster leaves out, such as most of a molecule's binding by dispersion, stays the hybrid's. As a test of the cut, the change from r²SCAN+rVV10 to HSE06-D3(BJ) in the barrier differs by 0.04 eV between cluster and slab, or 2% of that value. In six steps of deposition, ωB97M-V's values on a cluster lay a mean 0.07 eV (6%) from its values on the whole slab in our DFT code, mostly binding more, and 0.19 eV (25%) for one adsorption.", "zero_point_terms": "They are harmonic, from the vibrations of 10 atoms at and around the reacting bonds, with all the others held. DFT's are from central differences of 0.03 Å, which soften the turning of an X–H, so that a free H₂'s or HF's reads up to about 200i cm⁻¹. "}, "known_errors": ["Where 17 saddles from the same search were set against experiments, mostly for small molecules on silicon and metals, r²SCAN+rVV10's energy from the gas was off by 0.38 eV on average (70% of their mean size), and too low in 16. Against seven measured activation energies of eliminations from silanes, halodisilanes and germanes in the gas, r²SCAN+rVV10 with zero-point terms was off by 0.18 eV on average (8%), and missed our mark on the changes between like reactions (0.28 eV off, or about 100% of their mean size). On those molecules ωB97M-V (7%) and CCSD(T) (5%) met our marks. The highest step of one atom's removal didn't predict the measured activation energies of eight whole etches of Si and SiO₂, and missed our mark. Three of those, all by halogens or their atoms, had a stage for which no path to a stable product was found, and the other five were off by 0.8 eV on average (about 80%). These checks, and any counts of repeated searches, are from calculations in our DFT code, another code. The quickest 26 of 28 steps that were searched afresh in both codes had the same sort of outcome, though in one a search found only a part of the path. Their r²SCAN+rVV10 barriers and other energies differed by a mean 0.018 eV (under 2%), and by at most 0.05 eV but for two reaction energies (0.13 and 0.28 eV), whose searches probably found different products. The other 2 weren't compared.", "In a random 44 steps with a whole barrier, a harder search from another seed moved that by a mean 0.04 eV (3%), and lowered no highest saddle by over 0.05 eV, but in two it found only a barrier 0.3 or 0.5 eV (5 or 48%) higher. Of eight with a partial or stray path, it lowered one by 1.05 eV (75% of those barriers' mean). Of 11 with no barrier, it gave a saddle in one. ", "Energies are electronic ones, extrapolated to no smearing, with no zero-point, thermal or entropy terms and no spin–orbit coupling. They hold for this slab and coverage, and the slab's size wasn't varied for this case.", "A surface that earlier steps prepared may not be in its lowest form. "], "doubts": ["This is one patch of 1.5 nm² of one glass, whose sites differ from each other and from other patches'. It has strained small rings, and hollows about 5 Å deep."], "reacting_bonds": {"mechanism_searched": "The reacting Si atom gains F, and the O atom from which it parts gains COF.", "site_and_mechanism": "directly", "bonds_to_form": ["Si74–F105", "O77–C103"], "bonds_to_break": ["F105–C103", "Si74–O77"]}, "outcome": "One saddle was found on the path.", "values": [{"quantity": "barrier", "definition": "The energy of the saddle less that of the adsorbed complex. The path itself starts 0.13 eV above the latter, and no barrier between those two was calculated.", "eV": {"r²SCAN+rVV10": 1.8, "CCSD(T) on a cluster": 2.16, "HSE06-D3(BJ)": 2.1, "rev-vdW-DF2": 1.79, "RPBE": 2.32, "ωB97M-V on a cluster": 2.04}, "agreement": "The slab's 3 methods with dispersion span 0.31 eV, or 17% of r²SCAN+rVV10's value.", "zero_point_term_to_add_eV": {"r²SCAN+rVV10": -0.02}}, {"quantity": "saddle's energy from the gas", "definition": "The energy of the saddle less that of the reactants apart. It's negative where the saddle lies below the gas's level.", "eV": {"r²SCAN+rVV10": 1.23, "CCSD(T) on a cluster": 1.63, "HSE06-D3(BJ)": 1.57, "rev-vdW-DF2": 1.28, "RPBE": 2.25, "ωB97M-V on a cluster": 1.52}, "agreement": "The slab's 3 methods with dispersion agree on the sign, and span 0.34 eV, or 28% of r²SCAN+rVV10's value. RPBE, without dispersion, has the same sign as r²SCAN+rVV10.", "zero_point_term_to_add_eV": {"r²SCAN+rVV10": 0.01}}, {"quantity": "reverse barrier", "definition": "The energy of the saddle less that of the path's end.", "eV": {"r²SCAN+rVV10": 1.83, "CCSD(T) on a cluster": 2.19, "HSE06-D3(BJ)": 2.07, "rev-vdW-DF2": 1.79, "RPBE": 2.35, "ωB97M-V on a cluster": 2.05}, "agreement": "The slab's 3 methods with dispersion span 0.28 eV, or 15% of r²SCAN+rVV10's value.", "zero_point_term_to_add_eV": {"r²SCAN+rVV10": -0.03}}, {"quantity": "adsorption energy", "definition": "The energy of the adsorbed complex less that of the reactants apart. It's negative where the gas binds, before it reacts. Only places near the reacting sites were searched.", "eV": {"r²SCAN+rVV10": -0.57, "CCSD(T) on a cluster": -0.53, "HSE06-D3(BJ)": -0.53, "rev-vdW-DF2": -0.51, "RPBE": -0.06, "ωB97M-V on a cluster": -0.52}, "agreement": "The slab's 3 methods with dispersion agree on the sign, and span 0.06 eV, or 11% of r²SCAN+rVV10's value. RPBE, without dispersion, has the same sign as r²SCAN+rVV10.", "zero_point_term_to_add_eV": {"r²SCAN+rVV10": 0.03}}, {"quantity": "reaction energy", "definition": "The energy of the path's end less that of the reactants apart. It's negative where the step releases energy. The product is the minimum in which this path ends, and may not be the lowest.", "eV": {"r²SCAN+rVV10": -0.6, "CCSD(T) on a cluster": -0.55, "HSE06-D3(BJ)": -0.5, "rev-vdW-DF2": -0.51, "RPBE": -0.1, "ωB97M-V on a cluster": -0.53}, "agreement": "The slab's 3 methods with dispersion agree on the sign, and span 0.10 eV, or 17% of r²SCAN+rVV10's value. RPBE, without dispersion, has the same sign as r²SCAN+rVV10.", "zero_point_term_to_add_eV": {"r²SCAN+rVV10": 0.04}}, {"quantity": "reaction energy to the lowest product found", "definition": "The same equation's energy, to the lowest product of a separate search over sites and conformers, which a learned potential proposed and DFT relaxed. No path to that product was calculated. This case's series take this value. Its route or site: directly. In it Si74 is bonded to F100, F101, F105 and O77; O78 is bonded to C103 and Si71; C103 is bonded to O104, O78 and F106; F105 is bonded to Si74.", "eV": {"r²SCAN+rVV10": -0.89, "HSE06-D3(BJ)": -0.78, "rev-vdW-DF2": -0.77, "RPBE": -0.31}, "agreement": "The slab's 3 methods with dispersion agree on the sign, and span 0.12 eV, or 13% of r²SCAN+rVV10's value. RPBE, without dispersion, has the same sign as r²SCAN+rVV10."}], "rate_constants": {"about": "log₁₀ of rates in s⁻¹ over one saddle at one site, by harmonic transition-state theory. Each takes its method's energies, and r²SCAN+rVV10's quantum vibrations of the atoms that the zero-point terms cover, with those under 50 cm⁻¹ raised to that. The spread is that of the methods with dispersion. It isn't the whole error, since tunnelling, other paths, anharmonic motion and the other atoms' entropy are left out. None is given where a barrier is too low for the theory, or from a molecule that the method binds by under 3kT. They haven't been checked against measurements, and aren't rates of growth or etching.", "tables": [{"of": "From the gas over the saddle. It's for a free site and an ideal gas at 1 Torr, and holds while adsorbed molecules mostly desorb again. None is given where they would mostly fill the site.", "rates": [{"celsius": 25, "log10_per_second": {"r²SCAN+rVV10": -21.1, "CCSD(T) on a cluster": -27.9, "HSE06-D3(BJ)": -26.9, "rev-vdW-DF2": -21.9, "RPBE": -38.3, "ωB97M-V on a cluster": -25.9}, "spread_in_decades": 6.8}, {"celsius": 250, "log10_per_second": {"r²SCAN+rVV10": -11.9, "CCSD(T) on a cluster": -15.8, "HSE06-D3(BJ)": -15.2, "rev-vdW-DF2": -12.4, "RPBE": -21.7, "ωB97M-V on a cluster": -14.6}, "spread_in_decades": 3.9}, {"celsius": 600, "log10_per_second": {"r²SCAN+rVV10": -6.8, "CCSD(T) on a cluster": -9.1, "HSE06-D3(BJ)": -8.8, "rev-vdW-DF2": -7.1, "RPBE": -12.7, "ωB97M-V on a cluster": -8.5}, "spread_in_decades": 2.3}]}, {"of": "From the adsorbed complex over the saddle. The molecule can desorb instead, so this doesn't rank gases by how readily they react.", "rates": [{"celsius": 25, "log10_per_second": {"r²SCAN+rVV10": -18.9, "CCSD(T) on a cluster": -25.0, "HSE06-D3(BJ)": -24.0, "rev-vdW-DF2": -18.8, "RPBE": null, "ωB97M-V on a cluster": -22.9}, "spread_in_decades": 6.2}, {"celsius": 250, "log10_per_second": {"r²SCAN+rVV10": -6.1, "CCSD(T) on a cluster": -9.6, "HSE06-D3(BJ)": -9.0, "rev-vdW-DF2": -6.0, "RPBE": null, "ωB97M-V on a cluster": -8.4}, "spread_in_decades": 3.6}, {"celsius": 600, "log10_per_second": {"r²SCAN+rVV10": 0.7, "CCSD(T) on a cluster": -1.4, "HSE06-D3(BJ)": -1.0, "rev-vdW-DF2": 0.8, "RPBE": null, "ωB97M-V on a cluster": -0.6}, "spread_in_decades": 2.2}]}, {"of": "Backwards from the path's end over the saddle.", "rates": [{"celsius": 25, "log10_per_second": {"r²SCAN+rVV10": -19.0, "CCSD(T) on a cluster": -25.1, "HSE06-D3(BJ)": -23.2, "rev-vdW-DF2": -18.4, "RPBE": -27.8, "ωB97M-V on a cluster": -22.7}, "spread_in_decades": 6.7}, {"celsius": 250, "log10_per_second": {"r²SCAN+rVV10": -6.0, "CCSD(T) on a cluster": -9.4, "HSE06-D3(BJ)": -8.3, "rev-vdW-DF2": -5.6, "RPBE": -11.0, "ωB97M-V on a cluster": -8.1}, "spread_in_decades": 3.8}, {"celsius": 600, "log10_per_second": {"r²SCAN+rVV10": 1.0, "CCSD(T) on a cluster": -1.1, "HSE06-D3(BJ)": -0.4, "rev-vdW-DF2": 1.2, "RPBE": -2.0, "ωB97M-V on a cluster": -0.3}, "spread_in_decades": 2.3}]}]}, "states": {"about": "All of these are r²SCAN+rVV10's, unless a key names another method. An atom's number is its place in the cell, and a bonded neighbour is any atom within about 1.3 times the sum of the covalent radii, which at a saddle can be a mere contact. Energies count from the surface before the step, with any arriving gas far away. An imaginary wavenumber is from DFT's curvature along a direction that the optimiser's model gave, so its size is roughly a lower limit. Stiff vibrations are the harmonic ones above 1300 cm⁻¹, of the atoms around the reacting bonds alone. A slab's gap and edges are those of the whole thin slab at its k-points, surface states and underside included, so they aren't the material's own. Where a molecule has no bound empty level, its LUMO is a state of its box. The dipole is the whole cell's, and is positive where its positive end is on top. Bader's charges are from VASP's smooth valence density, in basins that critic2 found, and in tests lay up to 0.23 e from those of our DFT code (about 6% of Si's, and 10% of H's). ", "in_order": [{"state": "the surface before the step", "is": "a minimum", "lengths_Å": {"Si74–O77": 1.61}, "bonded_neighbours_Å": {"Si74": "F100 1.57, F101 1.58, O78 1.59, O77 1.61", "O77": "Si74 1.61, Si69 1.62"}, "bader_charges_e": {"Si74": 3.27, "O77": -1.62}, "gap_eV": {"r²SCAN+rVV10": 6.33, "HSE06-D3(BJ)": 7.41}, "band_edges_from_the_vacuum_eV": {"r²SCAN+rVV10": {"highest_filled": -8.03, "lowest_empty": -1.7}, "HSE06-D3(BJ)": {"highest_filled": -8.98, "lowest_empty": -1.57}}, "dipole_e_Å": -0.29, "angles_deg": {"Si74–O77–Si69": 132}}, {"state": "the arriving gas", "is": "a molecule of COF₂", "lengths_Å": {"F105–C103": 1.32}, "stiff_vibrations_per_cm": [1967], "bonded_neighbours_Å": {"C103": "O104 1.17, F105 1.32, F106 1.32", "F105": "C103 1.32"}, "bader_charges_e": {"C103": 2.46, "F105": -0.65}, "homo_lumo_gap_eV": {"r²SCAN+rVV10": 7.49, "HSE06-D3(BJ)": 9.05}}, {"state": "the adsorbed complex", "is": "a minimum off the path, the lowest that was found with the gas whole, which may lie at another site", "energy_eV": -0.57, "lengths_Å": {"F105–C103": 1.3, "O104–H99": 2.0, "O104–H93": 2.03}, "stiff_vibrations_per_cm": [1302, 1889], "bonded_neighbours_Å": {"H93": "O92 0.96", "H99": "O98 0.96", "C103": "O104 1.19, F106 1.30, F105 1.30", "O104": "C103 1.19", "F105": "C103 1.30"}, "bader_charges_e": {"H93": 0.68, "H99": 0.68, "C103": 2.49, "O104": -1.2, "F105": -0.64, "sum over the atoms from the gas": 0.01}, "gap_eV": {"r²SCAN+rVV10": 5.79, "HSE06-D3(BJ)": 7.24}, "dipole_e_Å": -0.49}, {"state": "the path's start", "is": "a minimum", "energy_eV": -0.44, "lengths_Å": {"Si74–F105": 3.45, "O77–C103": 3.19, "F105–C103": 1.31, "Si74–O77": 1.61}}, {"state": "the saddle", "is": "a saddle", "energy_eV": 1.23, "lengths_Å": {"Si74–F105": 1.92, "O77–C103": 1.66, "F105–C103": 1.61, "Si74–O77": 1.74}, "angles_deg": {"C103–F105–Si74": 98, "O77–Si74–F105": 73, "F105–C103–O77": 83, "Si74–O77–C103": 104}, "imaginary_wavenumber_per_cm": 297, "stiff_vibrations_per_cm": [1879], "bonded_neighbours_Å": {"Si74": "F100 1.57, F101 1.59, F105 1.92, O78 1.64, O77 1.74", "O77": "C103 1.66, Si69 1.71, Si74 1.74", "C103": "O104 1.18, O77 1.66, F106 1.31, F105 1.61", "F105": "C103 1.61, Si74 1.92"}, "bader_charges_e": {"Si74": 3.28, "O77": -1.41, "C103": 2.26, "F105": -0.66, "sum over the atoms from the gas": -0.26}, "gap_eV": {"r²SCAN+rVV10": 6.06, "HSE06-D3(BJ)": 7.23}, "dipole_e_Å": -0.74}, {"state": "the path's end", "is": "a minimum", "energy_eV": -0.6, "lengths_Å": {"Si74–F105": 1.57, "O77–C103": 1.32, "F105–C103": 2.84, "Si74–O77": 3.17}, "stiff_vibrations_per_cm": [1841], "bonded_neighbours_Å": {"Si74": "F100 1.56, F101 1.57, F105 1.57, O78 1.59", "O77": "C103 1.32, Si69 1.67", "C103": "O104 1.19, O77 1.32, F106 1.32", "F105": "Si74 1.57"}, "bader_charges_e": {"Si74": 3.28, "O77": -1.4, "C103": 2.41, "F105": -0.83, "sum over the atoms from the gas": -0.26}, "gap_eV": {"r²SCAN+rVV10": 6.16, "HSE06-D3(BJ)": 7.32}, "dipole_e_Å": -0.73}]}, "structures": {"about": "Positions in Å of the reacting groups and the atoms that hold them, with the vacuum along +z. The minima and saddles are r²SCAN+rVV10's. The slab is periodic in its plane, so two bonded atoms may be printed a cell apart.", "the path's start": "Si69 6.32 -1.02 14.37; Si74 8.03 0.73 16.07; O77 6.90 0.35 15.00; O78 9.49 0.29 15.61; F100 7.71 0.06 17.46; F101 7.96 2.29 16.29; C103 4.11 1.87 15.35; O104 4.45 2.19 14.27; F105 4.83 1.96 16.44; F106 2.94 1.38 15.67", "the saddle": "Si69 6.30 -1.05 14.39; Si74 8.06 1.01 15.99; O77 6.67 0.44 15.13; O78 9.08 -0.02 15.22; F100 7.96 0.50 17.47; F101 8.96 2.32 15.86; C103 5.45 1.47 15.60; O104 4.88 2.03 14.74; F105 6.67 2.28 16.30; F106 4.94 0.88 16.65", "the path's end": "Si69 6.26 -0.94 14.36; Si74 8.92 0.94 16.93; O77 6.47 0.61 14.94; O78 9.48 0.34 15.57; F100 8.08 -0.14 17.70; F101 10.10 1.44 17.84; C103 5.54 1.38 15.47; O104 5.05 2.35 14.98; F105 7.99 2.18 16.66; F106 5.21 0.98 16.69"}, "run_times": ["search for the lowest product with the learned potential PET-MAD and D3(BJ), 2 runs (102 to 106 atoms): 621 to 700 s each on 16 vCPUs (AMD EPYC).", "relaxations with the learned potential PET-MAD and D3(BJ) (102 atoms): 377 s on 8 vCPUs (AMD EPYC).", "search for the step's paths with the learned potential PET-MAD and D3(BJ) (106 atoms): 4,185 s on 16 vCPUs (AMD EPYC).", "starts for a second search with the learned potential PET-MAD and D3(BJ) (106 atoms): 548 s on 8 vCPUs (AMD EPYC).", "searches for saddles and their ends with a learned potential, and not DFT (106 atoms): 59 s on one shared H100.", "first guesses at the step's saddles with the learned potential PET-MAD and D3(BJ) (106 atoms): 365 s on 16 vCPUs (AMD EPYC).", "relaxations with a learned potential, and not DFT (106 atoms): 64 s on one shared H100.", "checks of the proposed structures with the learned potential PET-MAD and D3(BJ) (106 atoms): 42 s on 8 vCPUs (AMD EPYC).", "single points of a molecule or a capped cluster in HSE06-D3(BJ), ωB97M-V, r²SCAN+rVV10, in a triple-zeta basis, in PySCF, 5 runs (4 to 14 atoms): 21 to 129 s each on 8 vCPUs (AMD EPYC).", "CCSD(T) of a molecule or a capped cluster in a triple-zeta basis, with MP2 in a quadruple-zeta one, in PySCF, 2 runs (4 to 10 atoms): 21 to 140 s each on 8 vCPUs (AMD EPYC).", "CCSD(T) of a molecule or a capped cluster in a triple-zeta basis, with MP2 in a quadruple-zeta one, in PySCF, 3 runs (14 atoms): 853 to 1,038 s each on 16 vCPUs (AMD EPYC)."]}